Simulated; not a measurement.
{"formula": "Fe4(PO4)3(OH)3", "space_group": "C2/c", "property": "refractive index and optical absorption", "method": {"name": "r²SCAN+U by independent particles, moved to HSE06's gap, without excitons, local fields, phonons or spin–orbit coupling", "program": "dft", "known_error": "We have no test on magnets, and in our tests on 54 other crystals with direct gaps over 1.2 eV, it missed the refractive index measured below the gap by 3% on average."}, "notes": ["In a magnet one shift for all transitions is crude, and those within an ion's own shell, which colour many such crystals, are missing.", "The onsets share the error of HSE06's gap. In our tests on 44 magnetic insulators of 3d metals, HSE06 missed the measured gap, mostly an edge of absorption, by 0.7 eV on average, and was usually too wide.", "Coordinates of k are in the reciprocal axes of the conventional cell.", "The remaining notes are on the crystal's structure and ground state.", "In our tests on oxides, the gap in r²SCAN with a U missed measured ones by 0.5 eV on average, and was about as often too wide as too narrow.", "r²SCAN+U can choose the wrong magnetic order, or give one to a crystal that really has none."], "structure": {"cell": {"a": 19.592, "b": 7.443, "c": 7.459, "beta": 102.51}, "sites": [["Fe", "8f", 0.0768, 0.2234, 0.158], ["Fe", "8f", 0.1692, 0.4871, 0.8562], ["H", "4e", 0, -0.0054, 0.25], ["H", "8f", 0.206, 0.2957, 0.1277], ["P", "4e", 0, 0.6172, 0.25], ["P", "8f", 0.1696, 0.1382, 0.5891], ["O", "4e", 0, 0.1251, 0.25], ["O", "8f", 0.0216, 0.2618, 0.9165], ["O", "8f", 0.0627, 0.4954, 0.2351], ["O", "8f", 0.1142, 0.004, 0.6148], ["O", "8f", 0.1394, 0.2593, 0.421], ["O", "8f", 0.1645, 0.3722, 0.1022], ["O", "8f", 0.1905, 0.26, 0.7581], ["O", "8f", 0.2341, 0.0408, 0.5548]], "relaxed_in": "r²SCAN+U (U = 2.5 eV on Fe)", "starting_structure": "a measured one from the Crystallography Open Database"}, "values": {"refractive_index_at_long_wavelengths": 1.84, "electronic_permittivity": 3.38, "refractive_index_at_589_nm": 1.9, "refractive_index_at_589_nm_by_polarisation": {"at 8° from c": 1.87, "along b": 1.91, "nearly perpendicular to the bc plane": 1.91}, "birefringence_at_long_wavelengths": 0.038, "birefringence_at_589_nm": 0.045, "abbe_number": 18, "onset_of_direct_absorption_at_1_per_μm_eV": 3.74, "onset_above_band_gap_eV": 0.06, "onset_of_direct_absorption_at_10_per_μm_eV": 3.97, "direct_absorption_at_589_nm_per_μm": 0, "efficiency_of_an_ideal_solar_cell_0.5_μm_thick_by_direct_absorption_percent": 0.4}, "ground_state": {"method": "r²SCAN+U", "program": "dft", "energy_above_hull_meV_per_atom": 0, "magnetic_order": "antiferromagnetic"}, "notes_on_the_results": {"notes": ["Every transition is moved up by 1.08 eV, which makes the least direct gap 3.70 eV, as in HSE06. The band gap in HSE06 is 3.68 eV, and without phonons nothing is absorbed between the two.", "The transition across r²SCAN+U's least direct gap, at the zone-boundary point k = (0.5, 0.5, −0.5), is forbidden or nearly so: its Kane energy 2|p|²/m is under 0.01 eV. No transition at that point up to 3.0 eV higher has a mean Kane energy of 1 eV.", "The polarisations' onsets lie close together: their spread, from where one reaches 1 per μm to where all do, is 0.06 eV.", "Up to 11 eV, the mean ε₂, smoothed by 0.1 eV, has peaks of 3.2 at 4.4 eV and 2.4 at 5.6 eV."]}, "run_times": {"this_property": ["HSE06 single point with band energies (50 atoms, 15 k-points, bands at 5 k-points, spin-polarised): 75 s on 32 vCPUs (Intel Xeon).", "r²SCAN+U single point with independent-particle optics (50 atoms, 75 k-points, 338 bands, k·p interpolation between the k-points, spin-polarised): 4.3 min on 16 vCPUs (AMD EPYC).", "r²SCAN+U single point with independent-particle optics (50 atoms, 75 k-points, 1 k-point for the optics, 112 empty bands, spin-polarised): 2.4 min on 16 vCPUs (AMD EPYC).", "Together these used 2.5 vCPU-hours."]}}